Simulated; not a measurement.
{"formula": "FePd3", "space_group": "Pm-3m", "property": "core-level shift in X-ray photoemission", "of": {"line": "Fe 2p", "reference": "LaFePO, in space group 129"}, "method": {"name": "r²SCAN without spin–orbit coupling, with a core electron lifted to the Fermi level on one atom in a supercell of 32 atoms, and the valence electrons relaxed (ΔSCF). Our own script subtracts the reference crystal's result", "program": "VASP 6.6.1", "known_error": "Our only tests on magnets were ten lines of Fe, Co, Ni, NiO, Co₃Sn₂S₂, CuBi₂O₄ and VN (to which r²SCAN gives moments), of which divalent Cu's lay 1.5 eV below the measured one, and the others from 0.7 below to 0.4 above, while in ionic oxides without moments most lines were about 1 eV too high."}, "notes": ["A positive shift is a higher binding energy than the reference's. The initial-state part is from the level's depth in the ground state, and the screening part is positive where the hole is screened less well than in the reference. Satellites, vibrations and surfaces are left out.", "The level's depth is from the crystal's own cell, and the screening part from two runs of the supercell with the same settings, with the hole and without. There the hole's atom is a species of its own, and the others may have softer PAW files.", "The reference was calculated at its structure as relaxed in r²SCAN.", "The remaining notes are on the crystal's structure and ground state.", "r²SCAN puts the magnetic metals Cr, Fe and Co too low in energy beside many of their compounds, so one that has been made can seem unstable, most of all where that element is among its competing phases.", "r²SCAN can give a metal moments that are too large, or that the real one lacks, and can choose the wrong order."], "caution": "Some of these results are doubtful; see the notes after them.", "structure": {"cell": {"a": 3.861}, "sites": [["Fe", "1a", 0, 0, 0], ["Pd", "3c", 0, 0.5, 0.5]], "relaxed_in": "r²SCAN", "starting_structure": "a calculated one from the Materials Project"}, "values": {"binding_energy_shift_eV": null, "counted_from": "the Fermi level", "reference_counted_from": "the Fermi level"}, "ground_state": {"method": "r²SCAN", "program": "our DFT code", "energy_above_hull_meV_per_atom": 2, "magnetic_order": "ferromagnetic"}, "notes_on_the_results": {"notes": ["With the hole, its atom's moment went from 3.6 to 0.1 μB, which is more than an electron that screens it could do. The electrons have probably ended in another spin state, so these numbers aren't counted as this crystal's values.", "These are the figures that aren't counted. Fe: 708.98 eV, which is 2.18 higher than in LaFePO: +1.55 from the level's depth in the ground state, and +0.63 from the screening of the hole.", "The spins were started in the crystal's ferromagnetic order. The reference, LaFePO, is calculated with no moments allowed, so any shift includes what the moments themselves do. The calculated moment on Fe, if it is real, would split the line into a multiplet. That is left out, since the level is averaged over both spins, so a spectrum's tallest peak may lie elsewhere."]}, "run_times": {"this_property": ["VASP, r²SCAN ground state with its core levels, 2 runs: 2.0 min (4 atoms, 3,456 k-points, spin-polarised) and 13 min (8 atoms, 648 k-points) on 16 vCPUs.", "VASP, r²SCAN ΔSCF core-level binding energy from a ground state and a core-hole run, 2 runs: 10 min (32 atoms, 54 k-points, spin-polarised) and 51 min (64 atoms, 3×3×3 k-mesh) on 16 vCPUs.", "Together these used 20 vCPU-hours.", "Its runs, timed or not, include those on its reference."]}}